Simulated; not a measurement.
{"formula": "C16H18", "space_group": "C2/c", "property": "band gap", "method": {"name": "HSE06, without phonons or spin–orbit coupling, but for the values that name the coupling", "program": "dft", "known_error": "In our tests on crystals of molecules or rare-gas atoms, HSE06's gap was 2 to 4.6 eV narrower than our G₀W₀'s and 3.8 narrower than one measured band gap, though 0.3 above one edge of absorption."}, "notes": ["HSE06's band edges were sought on its k-mesh, at points where the ground state's bands lie at or near their edges, and where its own levels pointed to a narrower gap. So a place that symmetry doesn't fix is usually taken from those bands, and is only rough.", "Coordinates of k are in the reciprocal axes of the conventional cell."], "structure": {"cell": {"a": 13.07, "b": 6.404, "c": 14.221, "beta": 107.55}, "sites": [["C", "8f", 0.038, 0.1047, 0.1505], ["C", "8f", 0.0389, 0.0496, 0.7211], ["C", "8f", 0.0403, 0.2821, 0.369], ["C", "8f", 0.1108, 0.091, 0.0954], ["C", "8f", 0.1101, 0.2538, 0.0194], ["C", "8f", 0.1131, 0.2131, 0.7364], ["C", "8f", 0.1837, 0.0738, 0.6121], ["C", "8f", 0.1857, 0.2253, 0.6826], ["H", "8f", -0.0014, 0.4323, 0.3542], ["H", "8f", 0.0292, 0.2809, 0.9701], ["H", "8f", 0.0884, 0.2842, 0.4467], ["H", "8f", 0.0943, 0.272, 0.3241], ["H", "8f", 0.1141, 0.3306, 0.7916], ["H", "8f", 0.1394, 0.4038, 0.0544], ["H", "8f", 0.1606, 0.2073, 0.9745], ["H", "8f", 0.2396, 0.082, 0.5692], ["H", "8f", 0.2433, 0.3523, 0.6963]], "relaxed_in": "r²SCAN+rVV10", "starting_structure": "a measured one from the Crystallography Open Database"}, "values": {"band_gap_eV": 4.78, "gap_type": "indirect", "valence_top_at": "zone-boundary point k = (1, 0, 0)", "conduction_bottom_at": "zone-boundary point k = (0.5, 0.5, −0.5)", "least_direct_gap_eV": 4.93, "least_direct_gap_at": "near k = (0.5, 0.5, −0.17)", "band_gap_with_spin_orbit_eV": 4.78}, "ground_state": {"method": "r²SCAN+rVV10", "program": "dft", "energy_above_hull_meV_per_atom": 96, "band_gap_eV": 4.04, "magnetic_order": "none"}, "notes_on_the_results": {"notes": ["Spin–orbit coupling doesn't change the gap in r²SCAN on this structure, and so is taken not to change HSE06's.", "The remaining notes are on the crystal's structure and ground state.", "Its volume ends 9% smaller than in the measured structure from which it began. The calculation leaves out thermal and zero-point expansion."]}, "run_times": {"this_property": ["HSE06 single point with band energies (68 atoms, 15 k-points, bands at 6 k-points): 50 s on 16 vCPUs (Intel Xeon).", "r²SCAN single point, 2 runs (68 atoms): 13 s (25 k-points) and 13 s (72 k-points) on 16 vCPUs (Intel Xeon).", "r²SCAN single point with band energies, 2 runs (68 atoms, 25 k-points): 33 s (bands at 63 k-points) and 34 s (bands at 67 k-points) on 16 vCPUs (Intel Xeon).", "r²SCAN+SOC single point with band energies (68 atoms, 25 k-points, with a search for the band edges over many further k-points): 50 s on 16 vCPUs (Intel Xeon).", "Together these used 51 vCPU-minutes.", "Of these, the runs added for a study of the band edges with spin–orbit coupling (methods run: r²SCAN, r²SCAN+SOC) used 38 vCPU-minutes.", "A calculation may also rest on runs that weren't added for it."]}}